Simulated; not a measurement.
{"formula": "LiBiCu2O4", "space_group": "P4/nmm", "property": "orbital make-up of the electronic states", "method": {"name": "r²SCAN+U (U = 3 eV on Cu), with Löwdin's projections of the states", "program": "our DFT code", "known_error": "In our tests on eleven compounds of Cr to Ni, VASP's U, which acts on other orbitals than our DFT code's, gave the d states 1 to 9 points more of the valence edge, in one made the lowest empty state another band's, and moved the d states' centre up by up to 0.4 eV and the anion's p down by up to 0.6 in the five where those were compared, while another choice of orbitals often changes a share by 10 to 60% of itself."}, "notes": ["Our DFT code projects the states on free atoms' orbitals, made orthogonal by Löwdin's method, and our own script averages over energy, so counts and shares are approximate.", "A shell's centre is the mean energy of the middle 80% of its filled states, over all its element's atoms, and its marks are the means around their 10% and 90% points. Its count includes its share of the bonds, so a formally empty shell has one too.", "What a shell has below the lowest energy that is counted, as in the 2s bands of N, O and F, is left out, so its count can be short.", "Energies are from the valence-band top, and states are counted down to −12 eV, or −17 for Bi 6s. A shell may have gaps between its marks, so its centre is a mean and needn't be a level. Weight in a distant band can pull a mark far out, and the centre too.", "The U lowers the filled states of the shell that it acts on and raises the empty ones, so these figures depend on its size.", "The shares of the highest filled and the lowest empty state are means over any states that are degenerate with them. Those within 0.3 eV can differ, since a flatter band nearby can outweigh that state.", "The rest of the states lies in shells that aren't named, such as most elements' outer s, or in no orbital, as between the atoms. Most metals' empty p shells aren't projected on, so their neighbours' counts and shares take in part of that weight.", "These states are calculated without spin–orbit coupling, which would split Bi 6p.", "The remaining notes are on the crystal's structure and ground state.", "In our tests on ten oxides and oxychlorides of divalent Cu, the gap in r²SCAN with a U missed measured ones by 0.4 eV on average, and was from 1.0 too narrow to 0.4 too wide.", "r²SCAN+U can choose the wrong magnetic order, or give one to a crystal that really has none.", "Where Cu is beyond divalent, the gap and the moments can be false: r²SCAN with a U gave both to LaCuO₃, whose films are paramagnetic metals (Wang et al., arXiv:2504.07369, 2025)."], "caution": "The crystal's structure or ground state is in some doubt; see the notes after the results.", "values": {"filled_shells": {"Bi 6s": {"electrons_per_atom": 1.6, "centre_eV": -8.9, "lower_mark_eV": -9.9, "upper_mark_eV": -2.2}, "Bi 6p": {"electrons_per_atom": 1.6, "centre_eV": -3.57, "lower_mark_eV": -5.8, "upper_mark_eV": -1.1}, "Cu 3d": {"electrons_per_atom": 9.2, "centre_eV": -3.87, "lower_mark_eV": -5.7, "upper_mark_eV": -2.0}, "O 2p": {"electrons_per_atom": 5.1, "centre_eV": -3.02, "lower_mark_eV": -5.7, "upper_mark_eV": -0.9}}, "shares_within_0.3_eV_of_the_valence_band_top_percent": {"O 2p": 67, "Cu 3d": 26, "Bi 6p": 2, "the rest": 5}, "shares_within_0.3_eV_of_the_conduction_band_bottom_percent": {"Cu 3d": 59, "O 2p": 27, "Bi 6p": 5, "the rest": 9}, "shares_of_the_highest_filled_state_percent": {"O 2p": 68, "Cu 3d": 27, "Bi 6p": 1, "the rest": 4}, "shares_of_the_lowest_empty_state_percent": {"Cu 3d": 59, "O 2p": 22, "Bi 6p": 7, "the rest": 11}}, "structure": {"origin_choice": 2, "cell": {"a": 6.767, "c": 4.391}, "sites": [["Li", "2a", 0.75, 0.25, 0], ["Bi", "2c", 0.25, 0.25, 0.0313], ["Cu", "4e", 0, 0, 0.5], ["O", "8i", 0.25, 0.5248, 0.2823]], "relaxed_in": "r²SCAN+U (U = 3 eV on Cu)", "starting_structure": "a calculated one from the Materials Project"}, "ground_state": {"method": "r²SCAN+U", "program": "our DFT code", "energy_above_hull_meV_per_atom": 14, "magnetic_order": "antiferromagnetic"}, "notes_on_the_results": {"notes": ["The remaining notes are on the crystal's structure and ground state.", "In its magnetic order, a distortion strains the crystal by up to 2.1% and shifts atoms by up to 0.06 Å, which is averaged out in the structure that is given.", "The electrons with a U may settle in several states, and this is the lowest that a search found in this cell."]}, "run_times": {"this_property": ["Our DFT code, r²SCAN+U single point with density of states (16 atoms, 96 k-points, 936-point k-mesh for the density of states, spin-polarised): 2.4 min on 16 vCPUs (Intel Xeon)."]}}